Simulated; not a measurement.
{"film": "amorphous InGaZnO₄ (cooled at 3 K/ps)", "defect": "one H in an oxygen vacancy", "series": "Single H atoms in oxygen vacancies in amorphous InGaZnO₄ (cooled at 3 K/ps), from site to site", "method": "Plane-wave PAW DFT in our DFT code, at the one k-point (¼, ¼, ¼) and at the film's own fixed lattice. r²SCAN found the structures, with the middle of a smooth cutoff at 330 eV in the searches and then at 540 eV. HSE06, DD-PBE0 and HISS are single points at those structures, at 510 eV. DD-PBE0 has 1/ε∞ = 0.275 of exact exchange, by the film's calculated ε∞, and HISS is a double range-separated hybrid. An even number of electrons was relaxed without spin, and then tested for a lower magnetic state in r²SCAN, but in the hybrids only at saddles with a narrow gap. \"HSE06, relaxed\" is no single point, but has each structure converged again in HSE06. At each charge DFT relaxed starting structures about the site, and for a full shell that stayed there a learned potential proposed more. The lowest form at the site was taken, which needn't be the lowest in the cell. Where hops were searched, it then settled, step by step, into any lower minimum that it reaches with its electrons kept, either over less than 0.2 eV or, if that minimum is no hop away, by a way no higher than its lowest hop. Values are for the settled form unless they say otherwise. Only forms with the H on metal were searched, and a hydroxyl beside trapped electrons may lie lower. Further electrons count as the defect's if a metal within 4.2 Å of the H has a good share of them, so their trap may be a new bond beside it. Some starts at −1 moved metals or an O by 1 to 3 Å to make room for one, and how fast such a form arises is unknown. The learned potential followed up only the first round of those starts, and only where that gave a new or lower form. A formation energy has the Fermi level at the conduction edge, counts O from ½O₂ and H from ½H₂ at rest, and has Kumagai and Oba's correction for a charge's images. A level (q/q′) is the Fermi level at which those charges tie. Levels are counted from the same method's conduction edge in the perfect cell, with its atoms at rest, so a negative one is in the gap and a positive one in the band. That edge is at Γ, from a 2×2×2 mesh. Electrons that spread over more than a quarter of the atoms are the band's, and give no value. Atoms' shares and charges, lengths and harmonic wavenumbers are r²SCAN's. A free energy adds the ideal gas and three modes for each atom that comes or goes, and no other change in the film's vibrations or edges. To see whether the glass itself had relaxed, each full shell's form was undone, with any missing O put back in the best of up to 25 holes. A form one hop away wasn't, and may include such a gain. It's the end of one of the lowest few hops, and others may end lower. In, Ga and Zn count as bonded to O within 2.65, 2.35 and 2.5 Å, and to H within 2.45, 2.2 and 2.25. A bond to O is broken or made if it passes that by 0.15 Å on both sides. Coordinates are in Å from the O, the vacant site, the H or the middle of two H.", "film's_making": "The film is modelled by 8 cubic, periodic and stoichiometric cells of 168 atoms, with no surface and no hydrogen of their own. A learned potential cooled each from a melt, at 3 K/ps from 1,900 to 700 K, at no pressure. r²SCAN relaxed the cells to zero pressure, though a cube keeps a shear stress of about 1 GPa, and aged them: it put a vacancy (neutral, and +2) or a proton at each O, or a hydride beside each metal atom, relaxed, undid that and relaxed again, and kept any form that was over 0.04 eV lower with no O–O or metal–metal bond. A wider search can still find lower ones. A sputtered or ALD film isn't made so, and its structure may differ.", "known_errors": "At 34 sites r²SCAN's search was repeated with twice the effort and another seed. Of their 60 forms, 49 kept their energy within 0.05 eV. Seven came out lower, by up to 0.4 eV (about 30% of r²SCAN's gap), and four higher, by up to 0.75. Forms in five compositions were relaxed again in cells eight times as large, in r²SCAN at the lower cutoff and with no new search. Some bare vacancies then gave their electrons to the band, and fell by 0.4 to 1.5 eV (30% of r²SCAN's gap or more), so the small cell can hold forms that a film wouldn't. They were all three neutral ones whose filled level lay within 0.3 eV of the conduction edge, three of 13 from there to 0.7, and seven of nine at +1 within 0.6, but none of 13 deeper forms. With electrons kept at the defect, 39 levels moved by 0.05 eV (root mean square; 4% of that gap), and 81 formation energies by 0.06, but 20 others, in which more than five atoms move over 0.5 Å, by 0.18 (15%). At the same structures, 16 r²SCAN levels differed in VASP by 0.04 eV, and 40 formation energies by 0.07 (root mean squares; 3 and 5% of the gap). From each method's conduction edge, 29 levels lay on average 0.57 eV higher in r²SCAN than in the RPA with G₀W₀'s edge, and 0.40 higher in HSE06 (19 and 14% of G₀W₀'s gap). DD-PBE0's and HISS's differed from the RPA's by 2 and 5% of it (root mean squares), though their gaps are 17% wider. Those tests were made before starts that rearrange the film were added at −1. With about twice the starts, that form's energy then stayed within 0.05 eV at 11 of 16 sites, fell at two, by up to 0.7 eV (about half of r²SCAN's gap), and rose at three, by up to 0.5. In cells eight times as large, 20 forms with two electrons trapped beside one H were relaxed again too. Five of the nine whose filled level lay over r²SCAN's conduction edge or within 0.3 eV of it gave them to the band, but none of 11 deeper ones. With their electrons kept, their levels moved by 0.05 eV (root mean square; 3% of r²SCAN's gap). ", "lab_check": "We found no measured thermodynamic level or formation energy of this defect in an amorphous film, so those and their trends with composition are unchecked. In crystalline ZnO, r²SCAN makes H on an O site a shallow donor, as is observed. Five of hydrogen's harmonic wavenumbers in crystalline ZnO and In₂O₃ were 5.3% from measured ones in r²SCAN (root mean square, with the stretches' anharmonicity taken out), which just misses our bar of 5%. This defect's two were 8% low and 5% high. HSE06's gap of amorphous InGaZnO₄ is 21% under measured ones, and DD-PBE0's and HISS's are 8 to 9% over.", "cell": {"atoms": "In24 Ga24 Zn24 O96", "side_Å": 12.86, "film's_density_g/cm³": 5.88}, "site": "cell 1, site 120 (InGaZn2), an O that was chosen at random, apart from its cell's others", "that_O_in_the_perfect_film": {"its_metals_(and_how_many_O_each_has)": "Ga at 1.85 Å (4 O), Zn at 1.97 Å (4 O), Zn at 2.14 Å (5 O), In at 2.21 Å (5 O)", "Bader_charge_e": -1.3, "electron's_potential_energy_over_the_mean_at_O_eV": -0.38, "atoms_within_3.5_Å_xyz": "O 0.00 0.00 0.00; Ga -0.41 -1.62 -0.80; Zn -1.28 0.04 1.49; Zn 0.29 1.42 -1.58; In 1.91 0.57 0.94; O 1.66 2.30 -0.36; O -2.10 -1.32 -1.45; O 1.24 0.01 -2.62; O 0.07 -2.84 0.54; O 1.67 -0.99 2.23; O -1.58 2.07 -1.45; Zn -2.77 0.52 -1.09; O -0.56 2.63 1.53; O -2.83 1.17 0.78; O 0.53 -2.69 -1.97; O -2.01 -1.57 2.38; O -0.64 0.57 3.39"}, "cell's_gap_eV": {"r²SCAN": 1.43, "HSE06": 2.54, "DD-PBE0": 3.48, "HISS": 3.46, "HSE06, relaxed": 2.58}, "calculated_static_permittivity_in_the_correction": 12.8, "charges": [{"charge": "+1", "starting_structures": "28", "hydrogen_is": "H on metal", "hydrogen": [{"nearest_O_Å": 2.705, "its_metals": "Zn at 1.64 Å (3 O), In at 2.06 Å (4 O)", "Bader_charge_e": -0.44}], "from_the_chosen_site_Å": 0.28, "film's_change": {"furthest_move": "Ga by 1.28 Å", "move_over_0.5_Å": "1 Ga and 1 O", "bonds_broken": "1 In–O", "bonds_made": "1 Ga–O"}, "atoms_within_3.5_Å_xyz": "H 0.00 0.00 0.00; Zn -1.07 -0.30 1.20; In 1.87 0.45 0.73; Zn 0.34 1.38 -1.93; O 1.51 -1.18 1.91; O 1.61 2.14 -0.59; O -0.48 2.54 1.31; O -2.70 0.94 0.57; O -1.52 1.92 -1.69; Zn -2.69 0.37 -1.29; O -0.19 -3.06 0.03; O 1.30 -0.08 -2.81; O -2.02 -1.30 -1.99; O -0.57 0.44 3.14; Ga -1.81 2.77 -0.02; Ga -1.00 -2.72 -1.62; O -1.91 -1.72 2.17", "H's_wavenumbers_cm⁻¹": [1432, 895, 680], "formation_energy_eV": {"r²SCAN": 3.44, "HSE06": 3.31, "DD-PBE0": 3.71, "HISS": 3.76, "HSE06, relaxed": 3.35}, "of_which_the_images'_correction_in_r²SCAN_eV": 0.07, "to_add_for_a_free_energy_eV": {"note": "Those two gases can't be in equilibrium together. In H₂, water sets a far lower potential for O, which wasn't calculated."}}, {"charge": "0", "starting_structures": "11, of which 7 gave electrons to the conduction band", "hydrogen_is": "H on metal", "hydrogen": [{"nearest_O_Å": 2.375, "its_metals": "Zn at 1.70 Å (3 O), Ga at 1.70 Å (4 O)", "Bader_charge_e": -0.45}], "trapped_electrons": {"of_the_highest_filled_level": "Zn with 3 O has 19% (and gains 0.29 e), In with 4 O has 17% (and gains 0.34 e)", "closest_of_those_metals": "Zn–In at 2.87 Å, against 3.25 in the perfect film"}, "from_the_chosen_site_Å": 0.67, "film's_change": {"furthest_move": "O by 1.71 Å", "move_over_0.5_Å": "5 O and 2 In", "bonds_broken": "3 In–O, 2 Ga–O and 1 Zn–O", "bonds_made": "4 In–O and 1 Ga–O"}, "trapped_electrons'_Kohn–Sham_level_eV": {"r²SCAN": -0.11, "HSE06": -0.64, "DD-PBE0": -1.48, "HISS": -1.17, "HSE06, relaxed": -0.63}, "formation_energy_eV": {"r²SCAN": 5.47, "HSE06": 5.46, "DD-PBE0": 5.54, "HISS": 6.01, "HSE06, relaxed": 5.46}}, {"charge": "−1", "starting_structures": "123, of which 67 gave electrons to the conduction band, 10 trapped their charge elsewhere in the film and 1 went to another place or bonding", "hydrogen_is": "H on metal", "hydrogen": [{"nearest_O_Å": 2.639, "its_metals": "Zn at 1.62 Å (3 O), In at 2.17 Å (4 O)", "Bader_charge_e": -0.45}], "trapped_electrons": {"of_the_highest_filled_level": "Ga with 3 O has 17% (and gains 0.71 e), Ga with 3 O has 14% (and gains 0.54 e)", "closest_of_those_metals": "Ga–Ga at 2.40 Å, against 3.06 in the perfect film"}, "from_the_chosen_site_Å": 0.21, "film's_change": {"furthest_move": "O by 2.20 Å", "move_over_0.5_Å": "6 O, 3 Ga, 1 Zn and 2 In", "bonds_broken": "2 In–O, 3 Ga–O and 1 Zn–O", "bonds_made": "5 In–O, 1 Ga–O and 2 Zn–O"}, "atoms_within_3.5_Å_xyz": "H 0.00 0.00 0.00; Zn -0.62 -0.66 1.34; In 1.91 0.57 0.85; Zn 0.45 1.48 -1.89; O 1.38 -1.09 1.97; O -0.29 2.40 1.36; O -1.44 1.81 -1.65; O 1.79 2.15 -0.55; Zn -2.64 0.29 -1.23; Ga -0.46 -2.41 -1.67; O 0.07 -2.97 0.16; O 1.47 0.04 -2.70; Ga -1.67 2.65 0.08; O -2.87 1.16 0.50; O -2.14 -1.54 -1.77; O -0.58 0.39 3.24; O -1.89 -1.76 2.18", "H's_wavenumbers_cm⁻¹": [1500, 774, 684], "trapped_electrons'_Kohn–Sham_level_eV": {"r²SCAN": -0.98, "HSE06": -1.75, "DD-PBE0": -2.64, "HISS": -2.45, "HSE06, relaxed": -1.74}, "formation_energy_eV": {"r²SCAN": 4.89, "HSE06": 4.66, "DD-PBE0": 4.3, "HISS": 4.71, "HSE06, relaxed": 4.63}, "of_which_the_images'_correction_in_r²SCAN_eV": 0.09, "to_add_for_a_free_energy_eV": {"note": "Those two gases can't be in equilibrium together. In H₂, water sets a far lower potential for O, which wasn't calculated."}}], "level_(+1/−1)_from_the_conduction_edge_eV": {"r²SCAN": 0.73, "HSE06": 0.67, "DD-PBE0": 0.3, "HISS": 0.48, "HSE06, relaxed": 0.64}, "stable_charge_at_the_conduction_edge,_before_any_hop": {"r²SCAN": "+1", "HSE06": "+1", "DD-PBE0": "+1", "HISS": "+1", "HSE06, relaxed": "+1"}, "those_methods_agree_on_it": true, "formation_energy_of_this_site's_vacancy_with_no_H,_before_any_settling_elsewhere,_by_charge_eV": {"+2": {"r²SCAN": 3.96, "HSE06": 4.01, "DD-PBE0": 4.83, "HISS": 4.91, "HSE06, relaxed": 4.09}, "0": {"r²SCAN": 4.03, "HSE06": 3.86, "DD-PBE0": 3.92, "HISS": 4.3, "HSE06, relaxed": 3.86}}, "energy_of_filling_it_from_H₂,_for_each_H,_with_electrons_at_the_conduction_edge_eV": {"from charge 0 to +1": {"r²SCAN": -0.59, "HSE06": -0.54, "DD-PBE0": -0.21, "HISS": -0.54, "HSE06, relaxed": -0.51}, "from charge +2 to +1": {"r²SCAN": -0.52, "HSE06": -0.7, "DD-PBE0": -1.12, "HISS": -1.15, "HSE06, relaxed": -0.73}}, "notes": ["At charge 0, in r²SCAN, the highest filled level lies over the conduction edge or within 0.6 eV of it, so in a larger cell the band may take its electrons.", "At charge −1, a start whose charge was trapped further off, and so doesn't count as this defect's, lay 0.2 eV lower in the search.", "At charge −1, the film doesn't go back once the defect is undone, but in r²SCAN stays 0.21 eV over where it began."], "note_on_the_runs": "A run of rough relaxations has up to four, with the time of all and the steps of the longest.", "run_times": ["rough r²SCAN relaxations of a search, in our DFT code, 22 runs (168 atoms): 59 to 634 s each on 8 vCPUs (AMD EPYC).", "relaxations with a learned potential, and not DFT, 2 runs (168 atoms): 4 to 7 s each on one shared H100.", "rough r²SCAN relaxations of a search, in our DFT code, 71 runs (168 atoms): 100 to 2,875 s each on 4 vCPUs (AMD EPYC, AMD EPYC 9755, Intel Xeon).", "r²SCAN relaxation and single point, in our DFT code, 6 runs (168 atoms): 215 to 454 s each on 8 vCPUs (AMD EPYC, AMD EPYC 9755).", "single points in HSE06, DD-PBE0, HISS, with the search for lower states, in our DFT code, 3 runs (168 atoms): 43 to 182 s each on one H100.", "HSE06 relaxation and single point, in our DFT code, 3 runs (168 atoms): 31 to 94 s each on one H100.", "single points in HSE06, DD-PBE0, HISS, with the search for lower states, in our DFT code, 2 runs (168 atoms): 37 to 66 s each on one H200.", "HSE06 relaxation and single point, in our DFT code, 2 runs (168 atoms): 23 to 42 s each on one H200.", "r²SCAN force constants by finite differences, in our DFT code, 3 runs (168 atoms): 196 to 328 s each on 8 vCPUs (AMD EPYC, AMD EPYC 9755).", "the molecule O₂ in each method, in our DFT code (2 atoms): 256 s on 8 vCPUs (AMD EPYC).", "the molecule H₂ in each method, in our DFT code (2 atoms): 149 s on 8 vCPUs (AMD EPYC).", "single points in r²SCAN, HSE06, DD-PBE0, HISS, with the search for lower states, in our DFT code (168 atoms): 127 s on one H200.", "single points in HSE06, with the search for lower states, in our DFT code (168 atoms): 34 s on one H200."]}